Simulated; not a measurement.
{"property": "how strain changes a hop's barrier", "host": "diamond", "formula": "C", "defect": "an interstitial Ar", "symbol": "Ar_i", "method": "Plane-wave PAW DFT, in a supercell of 256 sites with one k-point away from Γ, Gaussian smearing of 0.01 eV and no symmetry, at 0 K and without vibrations, dispersion or spin–orbit coupling. The starts are the lowest form and the highest saddle of the lowest path for long-range travel that a search with elastic bands had found in r²SCAN, without strain and with an older build. r²SCAN relaxed the atoms to 0.005 eV/Å without strain, and to 0.01 at each strain of the series. The saddle, to twice those forces, came from a minimum-mode search that tested its curvature and order once but not its ends, and was mostly followed by relaxations across that mode and our own Newton steps along it. HSE06 and PBEsol each moved the atoms again, without strain. Each method has its own lattice and elastic constants, and its cutoff's middle is 450 eV in r²SCAN, 390 eV in HSE06 and 390 eV in PBEsol. Each relaxed cell was searched for lower electronic states. A strained one starts from the unstrained structure and magnetic order, so another form may come lower under strain. Dipoles come from the stress less the perfect supercell's, averaged over the defect's own symmetry.", "known_error": "This kind missed its check against measurements. The main methods missed five measured migration volumes, all small, by 93% of their mean size on average. Only one was in a host with a gap, germanium, where r²SCAN has the right sign but over twice the size. No saddle's anisotropy was checked. A migration volume can depend on the supercell's size, mostly in oxides and Ge. In r²SCAN a larger supercell changed 13 of 77 migration volumes by over 10% and 0.5 Å³, with a median of 19% among those. Ten of them were among the 32 in oxides, and two among the five in Ge.", "definitions": "Strain and stress are positive in tension. The conventional cell's a lies along x and its b in the plane of x and y, and tensors are listed as xx, yy, zz, yz, xz and xy. The elastic dipole is minus the formation energy's slope in the strain, with the atoms' chemical potentials fixed. The relaxation volume is that energy's slope in the pressure, where 1 Å³ is 6.24 meV/GPa. It's the crystal's change of volume at a fixed number of sites. An atom's listed neighbours are only its nearest, and may leave out bonds that are over about a tenth longer. The barrier is the saddle's energy over the lowest form's, which needn't lie beside it, and leaves out the defect's formation. The migration dipole is the saddle's less the mean over the lowest form's orientations, and a positive migration volume means that pressure raises the barrier. Under biaxial strain the crystal is a film on the named plane with a free face, and under uniaxial stress a bar along the named direction with free sides, both by linear elasticity. Slopes are for the printed orientation under each equivalent plane or direction. The series takes at each sign the one that lowers the energy most, as if the defect could turn, and does so for the form and the saddle separately, so it gives the easiest copy of this hop, which needn't be enough for long-range travel. The barrier's slopes hold only while a strain splits the lowest form's orientations by less than kT.", "notes": ["This charge needn't be the stable one at a given Fermi level.", "In r²SCAN the search for lower electronic states lowered the saddle by 0.47 eV, and the values are for that lower state.", "At some strains the program doubted the state or energy of the saddle (lower_energy_magnetic_state)."], "host_crystal": {"space_group": "Fd-3m", "a_b_c_Å": {"r²SCAN": [3.56, 3.56, 3.56], "HSE06": [3.545, 3.545, 3.545], "PBEsol": [3.554, 3.554, 3.554]}, "volume_per_atom_Å3": {"r²SCAN": 5.64, "HSE06": 5.57, "PBEsol": 5.61}, "bulk_modulus_GPa": {"r²SCAN": 451, "HSE06": 471, "PBEsol": 451}, "elastic_constants_in_r²SCAN_GPa": {"C11": 1113, "C12": 120, "C44": 588}, "band_gap_eV": {"r²SCAN": 4.36, "HSE06": 5.33, "PBEsol": 4.03}, "gap_under_pressure_meV_per_GPa": {"r²SCAN": 5.1, "HSE06": 5.3, "PBEsol": 5.0}}, "lowest_form": {"charge": 0, "net_spin_μB": 0, "structure_in_r²SCAN": {"point_group_within_0.04_Å": "mm2", "in_words": "One Ar lies between the sites, with 1 C at 1.47 Å and 2 C at 1.69 Å. One C has 2 C at 1.41 Å and 1 Ar at 1.47 Å, and lies 0.67 Å from a site of C, which in the perfect crystal has 4 neighbours at a mean 1.54 Å. The host's other largest moves are C by 0.47 Å and C by 0.47 Å.", "nearest_atoms_Å": ["C -0.73 0.00 0.00", "Ar 0.73 0.00 0.00", "C -1.18 -0.94 -0.94", "C -1.18 0.94 0.94", "C 1.06 1.17 -1.17", "C 1.06 -1.17 1.17"]}, "Bader_charges_and_volumes_in_r²SCAN": "Ar -0.12 e and 8.6 Å³; C +0.08 e and 5.4 Å³", "elastic_dipole_eV": {"r²SCAN": [69.6, 43.1, 43.1, -23.6, 0.0, 0.0], "HSE06": [69.4, 43.0, 43.0, -23.2, 0.0, 0.0], "PBEsol": [66.7, 41.7, 41.7, -22.8, 0.0, 0.0]}, "relaxation_volume_Å3": {"r²SCAN": 18.5, "HSE06": 17.6, "PBEsol": 17.8}}, "saddle": {"charge": 0, "net_spin_μB": 0, "structure_in_r²SCAN": {"point_group_within_0.04_Å": "m", "in_words": "One Ar has 2 C at 1.54 to 1.60 Å, and lies 0.69 Å from a site of C, which in the perfect crystal has 4 neighbours at a mean 1.54 Å. One C lies between the sites, with 3 C at 1.50 Å and 1 Ar at 1.60 Å. One C lies between the sites, with 2 C at 1.45 Å and 1 Ar at 1.54 Å. A site of C, which in the perfect crystal has 4 neighbours at a mean 1.54 Å, is empty, with 1 Ar at 0.89 Å and 3 C at 1.64 to 1.68 Å from its middle. The host's other largest moves are C by 0.36 Å. The largest moments, in μB, are -0.37 on C, 0.22 on C and 0.15 on C.", "nearest_atoms_Å": ["C -0.90 0.90 1.20", "Ar -0.22 0.22 -0.01", "C 0.76 -0.76 -0.81", "C -1.54 -0.31 1.64", "C 0.31 1.54 1.64", "C 1.36 -1.36 0.43", "C -0.45 -1.39 -1.42", "C 1.39 0.45 -1.42", "C -1.67 1.67 -0.51"]}, "Bader_charges_and_volumes_in_r²SCAN": "Ar -0.11 e and 9.3 Å³; C -0.06 e and 4.9 Å³; C +0.06 e and 5.1 Å³", "elastic_dipole_eV": {"r²SCAN": [49.1, 49.1, 68.0, 24.6, -24.6, -30.4], "HSE06": [48.8, 48.8, 67.7, 24.1, -24.1, -30.2], "PBEsol": [46.7, 46.7, 65.3, 21.8, -21.8, -28.7]}, "relaxation_volume_Å3": {"r²SCAN": 19.7, "HSE06": 18.8, "PBEsol": 18.8}}, "hop": {"largest_moves_between_its_ends": "Ar by (0.4, -0.5, 0.4) Å", "barrier_eV": {"r²SCAN": 2.55, "HSE06": 2.74, "PBEsol": 2.59}, "migration_dipole_eV": {"r²SCAN": [-2.9, -2.9, 16.0, 24.6, -24.6, -30.4], "HSE06": [-3.0, -3.0, 15.9, 24.1, -24.1, -30.2], "PBEsol": [-3.3, -3.3, 15.3, 21.8, -21.8, -28.7]}, "migration_volume_Å3": {"r²SCAN": 1.2, "HSE06": 1.1, "PBEsol": 1.0}, "slopes_of_the_barrier": {"meV_per_%_of_biaxial_strain": {"(0 0 1)": {"r²SCAN": 92, "HSE06": 98, "PBEsol": 105}, "(0 1 0), (1 0 0)": {"r²SCAN": -138, "HSE06": -137, "PBEsol": -129}}, "meV_per_%_of_strain_under_uniaxial_stress": {"[1 1 0]": {"r²SCAN": 353, "HSE06": 354, "PBEsol": 343}, "[1 -1 0]": {"r²SCAN": -263, "HSE06": -257, "PBEsol": -238}, "[1 0 -1], [0 1 1]": {"r²SCAN": -317, "HSE06": -311, "PBEsol": -284}, "[1 0 1], [0 1 -1]": {"r²SCAN": 181, "HSE06": 176, "PBEsol": 157}}}, "classical_rates_with_an_assumed_prefactor_of_1e13_per_s": {"at_400_°C": {"log10_of_hops_per_s": {"r²SCAN": -6.1, "HSE06": -7.5, "PBEsol": -6.4}, "factor_at_1_GPa_of_pressure": {"r²SCAN": 0.88, "HSE06": 0.89, "PBEsol": 0.89}, "range_of_the_methods_in_decades": 1.4}, "at_1000_°C": {"log10_of_hops_per_s": {"r²SCAN": 2.9, "HSE06": 2.2, "PBEsol": 2.8}, "factor_at_1_GPa_of_pressure": {"r²SCAN": 0.93, "HSE06": 0.94, "PBEsol": 0.94}, "range_of_the_methods_in_decades": 0.7}}}, "agreement_of_the_methods": "Each of the defect's volumes and slopes has 3 methods. Of the 9 that aren't close to zero, they agree on every sign, and their range is a median 9% of the largest size.", "series_in_r²SCAN": {"hydrostatic_pressure": {"volume_change_%": [-1.5, 0.0, 1.5], "pressure_GPa": [6.97, 0.0, -6.56], "lowest_form": {"change_in_formation_energy_meV": [788, 0, -770], "mean_distance_from_Ar_to_its_1_nearest_C_Å": [1.461, 1.466, 1.472]}, "saddle": {"change_in_formation_energy_meV": [839, 0, -822], "mean_distance_from_Ar_to_its_2_nearest_C_Å": [1.566, 1.572, 1.577]}, "barrier_eV": [2.597, 2.546, 2.495]}, "biaxial_strain_on_(0 0 1)_unless_another_is_named": {"strain_%": [-2.0, -1.0, 0.0, 1.0, 2.0], "stress_GPa": [-26.07, -12.54, 0.0, 11.62, 22.38], "volume_change_per_unit_strain": 1.78, "lowest_form": {"plane": ["(1 0 0)", "(1 0 0)", null, "(0 0 1)", "(0 0 1)"], "change_in_formation_energy_meV": [1467, 723, 0, -1020, -2010], "mean_distance_from_Ar_to_its_1_nearest_C_Å": [1.459, 1.463, 1.466, 1.474, 1.482]}, "saddle": {"plane": ["(0 0 1)", "(0 0 1)", null, "(0 1 0)", "(0 1 0)"], "change_in_formation_energy_meV": [1712, 845, 0, -1054, -2088], "mean_distance_from_Ar_to_its_2_nearest_C_Å": [1.557, 1.564, 1.572, 1.578, 1.584]}, "barrier_eV": [2.792, 2.669, 2.546, 2.512, 2.469]}, "uniaxial_stress_along_[1 1 0]_unless_another_is_named": {"strain_%": [-1.0, 0.0, 1.0], "stress_GPa": [-12.3, 0.0, 11.54], "volume_change_per_unit_strain": 0.88, "lowest_form": {"direction": ["[0 1 1]", null, "[0 1 -1]"], "change_in_formation_energy_meV": [112, 0, -583], "mean_distance_from_Ar_to_its_1_nearest_C_Å": [1.464, 1.466, 1.468]}, "saddle": {"direction": ["[1 1 0]", null, "[1 0 -1]"], "change_in_formation_energy_meV": [103, 0, -763], "mean_distance_from_Ar_to_its_2_nearest_C_Å": [1.57, 1.572, 1.579]}, "barrier_eV": [2.537, 2.546, 2.367]}}, "run_times": ["r²SCAN relaxation and search for lower states of the perfect supercell, in the DFT code (256 atoms): 114 s on 8 vCPUs (AMD EPYC).", "r²SCAN relaxation and search for lower states, in the DFT code (257 atoms): 414 s on 8 vCPUs (Intel Xeon).", "r²SCAN relaxations and searches for lower states under strain of the perfect supercell, in the DFT code, 8 runs (256 atoms): 117 to 241 s each on 8 vCPUs (AMD EPYC).", "r²SCAN relaxations and searches for lower states under strain, in the DFT code (257 atoms): 749 s on 8 vCPUs (AMD EPYC).", "r²SCAN saddle search and search for lower states, in the DFT code (257 atoms): 2,458 s on 8 vCPUs (AMD EPYC).", "r²SCAN saddle searches and searches for lower states under strain, in the DFT code (257 atoms): 3,098 s on 8 vCPUs (Intel Xeon).", "HSE06 relaxation and search for lower states of the perfect supercell, in the DFT code (256 atoms): 571 s on 8 vCPUs (AMD EPYC).", "HSE06 relaxation and search for lower states, in the DFT code (257 atoms): 1,490 s on 8 vCPUs (AMD EPYC).", "HSE06 saddle search and search for lower states, in the DFT code (257 atoms): 12,833 s on 8 vCPUs (Intel Xeon).", "PBEsol relaxation and search for lower states of the perfect supercell, in the DFT code (256 atoms): 39 s on 8 vCPUs (AMD EPYC).", "PBEsol relaxation and search for lower states, in the DFT code (257 atoms): 84 s on 8 vCPUs (Intel Xeon).", "PBEsol saddle search and search for lower states, in the DFT code (257 atoms): 670 s on 8 vCPUs (Intel Xeon)."]}